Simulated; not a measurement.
{"formula": "(NH4)2Cu(PO3F)2·2H2O", "space_group": "C2/m", "property": "infrared spectrum", "method": {"name": "r²SCAN+rVV10, from the harmonic vibrations at Γ and the Born charges, with those charges from Berry phases, and with the electronic permittivity in HSE06", "program": "dft", "known_error": "In our tests of r²SCAN on 200 measured infrared and Raman lines of 41 crystals, half of the frequencies were within 1.6% and nine in ten within 7%, soft ones worst, but no intensity was compared with a measurement; none of those tests was on a magnet."}, "notes": ["In our tests HSE06's electronic permittivity was 5% below the measured one in MnO, and 7 to 25% below PBEsol+U's in four oxides.", "By symmetry, the optical modes are 23Ag + 16Bg, seen in Raman spectra alone; and 16Au + 23Bu, seen in infrared spectra alone.", "Only a few kinds of bond are examined in naming a mode's motion, so it may also stretch others.", "The magnetic order has less symmetry than the atoms, and the modes are averaged over its domains, so any splitting that it causes is left out.", "The lines are at their harmonic, transverse frequencies, and a negative one is imaginary. Stability away from Γ wasn't calculated. Intensities are areas, averaged over directions and for a mole of the formula as it's written. A relative one has the largest as 100, and is null where symmetry forbids the line. Brackets give the direction of the field that is absorbed. Only the main shares of the kinetic energy are given.", "Harmonic stretches of bonds to H lie several per cent above the real ones.", "The remaining notes are on the crystal's structure and ground state.", "r²SCAN binds monovalent Cu in oxides too weakly against divalent Cu and the metal, by about 0.1 eV for each Cu atom in our test against measurement. So it makes Cu₂O unstable against CuO and Cu, though the real one is stable.", "Without a U, the gap in r²SCAN+rVV10 of a compound with moments on an open d shell can be several times too narrow.", "r²SCAN+rVV10 can choose the wrong magnetic order, or give one to a crystal that really has none."], "caution": "Some of these results are doubtful; see the notes after them.", "structure": {"cell": {"a": 13.264, "b": 5.172, "c": 7.395, "beta": 114.7}, "sites": [["N", "4i", 0.3324, 0, 0.2268], ["H", "4i", 0.2474, 0, 0.1773], ["H", "4i", 0.3688, 0, 0.3815], ["H", "8j", 0.0235, 0.1508, 0.3566], ["H", "8j", 0.1427, 0.3413, 0.8262], ["Cu", "2a", 0, 0, 0], ["P", "4i", 0.3672, 0, 0.7745], ["O", "4i", 0.0219, 0, 0.7058], ["O", "4i", 0.4289, 0, 0.6431], ["O", "8j", 0.1202, 0.2575, 0.1021], ["F", "4i", 0.2391, 0, 0.627]], "relaxed_in": "r²SCAN+rVV10", "starting_structure": "a measured one from the Crystallography Open Database"}, "values": {"infrared_active_lines": 39, "strongest_line_cm-1": null, "as_calculated_for_the_unstable_structure": {"strongest_line_cm-1": 3096, "its_intensity_km_per_mol": 3062, "total_intensity_km_per_mol": 18770, "highest_polar_longitudinal_frequency_cm-1": 3604, "lines": [{"frequency_cm-1": -127, "symmetry": "Au (∥ b)", "relative_intensity": 0, "raman_active": false, "kinetic_energy": "H 62%, O 32%", "motion": "turns NH₄ groups"}, {"frequency_cm-1": -106, "symmetry": "Bg", "relative_intensity": null, "raman_active": true, "kinetic_energy": "H 50%, N 25%, O 24%"}, {"frequency_cm-1": -71, "symmetry": "Bg", "relative_intensity": null, "raman_active": true, "kinetic_energy": "H 70%, O 20%", "motion": "turns NH₄ groups"}, {"frequency_cm-1": 21, "symmetry": "Au (∥ b)", "relative_intensity": 18, "raman_active": false, "kinetic_energy": "H 50%, N 37%"}, {"frequency_cm-1": 63, "symmetry": "Ag", "relative_intensity": null, "raman_active": true, "kinetic_energy": "O 42%, F 33%, P 20%", "motion": "shifts PO₃F groups"}, {"frequency_cm-1": 69, "symmetry": "Bg", "relative_intensity": null, "raman_active": true, "kinetic_energy": "O 76%"}, {"frequency_cm-1": 107, "symmetry": "Bu (⊥ b)", "relative_intensity": 0, "raman_active": false, "kinetic_energy": "F 43%, O 32%", "motion": "turns PO₃F groups"}, {"frequency_cm-1": 110, "symmetry": "Bg", "relative_intensity": null, "raman_active": true, "kinetic_energy": "F 48%, O 29%", "motion": "shifts PO₃F groups"}, {"frequency_cm-1": 126, "symmetry": "Ag", "relative_intensity": null, "raman_active": true, "kinetic_energy": "O 44%, N 22%, P 18%"}, {"frequency_cm-1": 150, "symmetry": "Bg", "relative_intensity": null, "raman_active": true, "kinetic_energy": "O 66%"}, {"frequency_cm-1": 156, "symmetry": "Bu (⊥ b)", "relative_intensity": 0, "raman_active": false, "kinetic_energy": "Cu 55%, N 22%"}, {"frequency_cm-1": 162, "symmetry": "Au (∥ b)", "relative_intensity": 1, "raman_active": false, "kinetic_energy": "O 47%, H 26%, Cu 16%"}, {"frequency_cm-1": 164, "symmetry": "Au (∥ b)", "relative_intensity": 0, "raman_active": false, "kinetic_energy": "O 52%, F 33%"}, {"frequency_cm-1": 169, "symmetry": "Ag", "relative_intensity": null, "raman_active": true, "kinetic_energy": "O 56%, F 28%"}, {"frequency_cm-1": 183, "symmetry": "Bu (⊥ b)", "relative_intensity": 1, "raman_active": false, "kinetic_energy": "O 74%", "motion": "shifts H₂O groups"}, {"frequency_cm-1": 183, "symmetry": "Bg", "relative_intensity": null, "raman_active": true, "kinetic_energy": "O 61%, H 26%", "motion": "turns PO₃F groups"}, {"frequency_cm-1": 195, "symmetry": "Bu (⊥ b)", "relative_intensity": 14, "raman_active": false, "kinetic_energy": "O 63%, Cu 20%", "motion": "shifts H₂O groups"}, {"frequency_cm-1": 196, "symmetry": "Au (∥ b)", "relative_intensity": 2, "raman_active": false, "kinetic_energy": "O 56%, H 23%"}, {"frequency_cm-1": 208, "symmetry": "Ag", "relative_intensity": null, "raman_active": true, "kinetic_energy": "N 51%, O 17%, H 16%", "motion": "shifts NH₄ groups"}, {"frequency_cm-1": 223, "symmetry": "Ag", "relative_intensity": null, "raman_active": true, "kinetic_energy": "O 51%, N 19%"}, {"frequency_cm-1": 223, "symmetry": "Bu (⊥ b)", "relative_intensity": 10, "raman_active": false, "kinetic_energy": "O 43%, N 30%"}, {"frequency_cm-1": 250, "symmetry": "Bu (⊥ b)", "relative_intensity": 4, "raman_active": false, "kinetic_energy": "N 64%, H 18%", "motion": "shifts NH₄ groups"}, {"frequency_cm-1": 254, "symmetry": "Ag", "relative_intensity": null, "raman_active": true, "kinetic_energy": "N 44%, O 36%", "motion": "shifts NH₄ groups"}, {"frequency_cm-1": 263, "symmetry": "Au (∥ b)", "relative_intensity": 5, "raman_active": false, "kinetic_energy": "Cu 43%, O 30%"}, {"frequency_cm-1": 267, "symmetry": "Bg", "relative_intensity": null, "raman_active": true, "kinetic_energy": "H 71%, N 22%", "motion": "turns NH₄ groups"}, {"frequency_cm-1": 270, "symmetry": "Au (∥ b)", "relative_intensity": 2, "raman_active": false, "kinetic_energy": "H 57%, O 16%"}, {"frequency_cm-1": 286, "symmetry": "Bu (⊥ b)", "relative_intensity": 1, "raman_active": false, "kinetic_energy": "Cu 51%, F 17%"}, {"frequency_cm-1": 302, "symmetry": "Ag", "relative_intensity": null, "raman_active": true, "kinetic_energy": "O 72%", "motion": "shifts H₂O groups"}, {"frequency_cm-1": 375, "symmetry": "Ag", "relative_intensity": null, "raman_active": true, "kinetic_energy": "O 75%, F 18%", "motion": "bends PO₃F groups"}, {"frequency_cm-1": 386, "symmetry": "Bg", "relative_intensity": null, "raman_active": true, "kinetic_energy": "O 80%", "motion": "bends PO₃F groups"}, {"frequency_cm-1": 388, "symmetry": "Bu (⊥ b)", "relative_intensity": 0, "raman_active": false, "kinetic_energy": "O 77%, F 18%", "motion": "bends PO₃F groups"}, {"frequency_cm-1": 441, "symmetry": "Au (∥ b)", "relative_intensity": 10, "raman_active": false, "kinetic_energy": "O 85%", "motion": "bends PO₃F groups"}, {"frequency_cm-1": 457, "symmetry": "Bu (⊥ b)", "relative_intensity": 5, "raman_active": false, "kinetic_energy": "H 78%", "motion": "turns NH₄ groups"}, {"frequency_cm-1": 460, "symmetry": "Ag", "relative_intensity": null, "raman_active": true, "kinetic_energy": "H 90%", "motion": "turns NH₄ groups"}, {"frequency_cm-1": 499, "symmetry": "Bg", "relative_intensity": null, "raman_active": true, "kinetic_energy": "O 42%, H 25%, P 20%", "motion": "bends PO₃F groups"}, {"frequency_cm-1": 512, "symmetry": "Bu (⊥ b)", "relative_intensity": 6, "raman_active": false, "kinetic_energy": "O 50%, H 17%, F 16%", "motion": "bends PO₃F groups"}, {"frequency_cm-1": 518, "symmetry": "Au (∥ b)", "relative_intensity": 8, "raman_active": false, "kinetic_energy": "H 83%, O 17%", "motion": "turns H₂O groups"}, {"frequency_cm-1": 527, "symmetry": "Bg", "relative_intensity": null, "raman_active": true, "kinetic_energy": "H 69%, O 24%", "motion": "turns H₂O groups"}, {"frequency_cm-1": 528, "symmetry": "Ag", "relative_intensity": null, "raman_active": true, "kinetic_energy": "O 59%, F 23%, P 15%", "motion": "bends PO₃F groups"}, {"frequency_cm-1": 530, "symmetry": "Au (∥ b)", "relative_intensity": 4, "raman_active": false, "kinetic_energy": "O 51%, P 28%", "motion": "bends PO₃F groups"}, {"frequency_cm-1": 562, "symmetry": "Bu (⊥ b)", "relative_intensity": 25, "raman_active": false, "kinetic_energy": "O 51%, H 26%", "motion": "bends PO₃F groups"}, {"frequency_cm-1": 576, "symmetry": "Ag", "relative_intensity": null, "raman_active": true, "kinetic_energy": "O 72%, P 17%", "motion": "bends PO₃F groups"}, {"frequency_cm-1": 641, "symmetry": "Bu (⊥ b)", "relative_intensity": 13, "raman_active": false, "kinetic_energy": "H 66%, O 23%", "motion": "turns H₂O groups"}, {"frequency_cm-1": 677, "symmetry": "Bg", "relative_intensity": null, "raman_active": true, "kinetic_energy": "H 89%", "motion": "turns H₂O groups"}, {"frequency_cm-1": 783, "symmetry": "Ag", "relative_intensity": null, "raman_active": true, "kinetic_energy": "H 43%, F 30%, P 19%"}, {"frequency_cm-1": 783, "symmetry": "Bu (⊥ b)", "relative_intensity": 23, "raman_active": false, "kinetic_energy": "F 54%, P 38%", "motion": "stretches P–F"}, {"frequency_cm-1": 787, "symmetry": "Au (∥ b)", "relative_intensity": 1, "raman_active": false, "kinetic_energy": "H 95%", "motion": "turns H₂O groups"}, {"frequency_cm-1": 817, "symmetry": "Ag", "relative_intensity": null, "raman_active": true, "kinetic_energy": "H 51%, F 22%, P 21%"}, {"frequency_cm-1": 1010, "symmetry": "Bu (⊥ b)", "relative_intensity": 11, "raman_active": false, "kinetic_energy": "O 90%", "motion": "stretches P–O symmetrically"}, {"frequency_cm-1": 1019, "symmetry": "Ag", "relative_intensity": null, "raman_active": true, "kinetic_energy": "O 87%", "motion": "stretches P–O symmetrically"}, {"frequency_cm-1": 1054, "symmetry": "Bg", "relative_intensity": null, "raman_active": true, "kinetic_energy": "O 54%, P 45%", "motion": "stretches P–O antisymmetrically"}, {"frequency_cm-1": 1085, "symmetry": "Au (∥ b)", "relative_intensity": 74, "raman_active": false, "kinetic_energy": "O 55%, P 42%", "motion": "stretches P–O antisymmetrically"}, {"frequency_cm-1": 1137, "symmetry": "Bu (⊥ b)", "relative_intensity": 50, "raman_active": false, "kinetic_energy": "O 55%, P 44%", "motion": "stretches P–O antisymmetrically"}, {"frequency_cm-1": 1154, "symmetry": "Ag", "relative_intensity": null, "raman_active": true, "kinetic_energy": "O 56%, P 43%", "motion": "stretches P–O antisymmetrically"}, {"frequency_cm-1": 1435, "symmetry": "Bg", "relative_intensity": null, "raman_active": true, "kinetic_energy": "H 86%", "motion": "bends NH₄ groups"}, {"frequency_cm-1": 1446, "symmetry": "Au (∥ b)", "relative_intensity": 11, "raman_active": false, "kinetic_energy": "H 85%", "motion": "bends NH₄ groups"}, {"frequency_cm-1": 1450, "symmetry": "Bu (⊥ b)", "relative_intensity": 12, "raman_active": false, "kinetic_energy": "H 87%", "motion": "bends NH₄ groups"}, {"frequency_cm-1": 1455, "symmetry": "Ag", "relative_intensity": null, "raman_active": true, "kinetic_energy": "H 87%", "motion": "bends NH₄ groups"}, {"frequency_cm-1": 1488, "symmetry": "Ag", "relative_intensity": null, "raman_active": true, "kinetic_energy": "H 88%", "motion": "bends NH₄ groups"}, {"frequency_cm-1": 1489, "symmetry": "Bu (⊥ b)", "relative_intensity": 14, "raman_active": false, "kinetic_energy": "H 87%", "motion": "bends NH₄ groups"}, {"frequency_cm-1": 1626, "symmetry": "Bu (⊥ b)", "relative_intensity": 2, "raman_active": false, "kinetic_energy": "H 94%", "motion": "bends H₂O groups"}, {"frequency_cm-1": 1629, "symmetry": "Ag", "relative_intensity": null, "raman_active": true, "kinetic_energy": "H 93%", "motion": "bends H₂O groups"}, {"frequency_cm-1": 1691, "symmetry": "Au (∥ b)", "relative_intensity": 0, "raman_active": false, "kinetic_energy": "H 100%", "motion": "bends NH₄ groups"}, {"frequency_cm-1": 1712, "symmetry": "Bg", "relative_intensity": null, "raman_active": true, "kinetic_energy": "H 100%", "motion": "bends NH₄ groups"}, {"frequency_cm-1": 1729, "symmetry": "Bu (⊥ b)", "relative_intensity": 0, "raman_active": false, "kinetic_energy": "H 100%", "motion": "bends NH₄ groups"}, {"frequency_cm-1": 1746, "symmetry": "Ag", "relative_intensity": null, "raman_active": true, "kinetic_energy": "H 100%", "motion": "bends NH₄ groups"}, {"frequency_cm-1": 3085, "symmetry": "Ag", "relative_intensity": null, "raman_active": true, "kinetic_energy": "H 93%", "motion": "stretches N–H"}, {"frequency_cm-1": 3096, "symmetry": "Bu (⊥ b)", "relative_intensity": 100, "raman_active": false, "kinetic_energy": "H 94%", "motion": "stretches N–H"}, {"frequency_cm-1": 3305, "symmetry": "Bu (⊥ b)", "relative_intensity": 40, "raman_active": false, "kinetic_energy": "H 95%", "motion": "stretches N–H"}, {"frequency_cm-1": 3306, "symmetry": "Ag", "relative_intensity": null, "raman_active": true, "kinetic_energy": "H 95%", "motion": "stretches N–H"}, {"frequency_cm-1": 3425, "symmetry": "Ag", "relative_intensity": null, "raman_active": true, "kinetic_energy": "H 94%", "motion": "stretches N–H"}, {"frequency_cm-1": 3434, "symmetry": "Bu (⊥ b)", "relative_intensity": 42, "raman_active": false, "kinetic_energy": "H 94%", "motion": "stretches N–H"}, {"frequency_cm-1": 3457, "symmetry": "Bg", "relative_intensity": null, "raman_active": true, "kinetic_energy": "H 92%", "motion": "stretches N–H antisymmetrically"}, {"frequency_cm-1": 3458, "symmetry": "Au (∥ b)", "relative_intensity": 18, "raman_active": false, "kinetic_energy": "H 92%", "motion": "stretches N–H antisymmetrically"}, {"frequency_cm-1": 3536, "symmetry": "Bu (⊥ b)", "relative_intensity": 9, "raman_active": false, "kinetic_energy": "H 96%", "motion": "stretches O–H symmetrically"}, {"frequency_cm-1": 3543, "symmetry": "Ag", "relative_intensity": null, "raman_active": true, "kinetic_energy": "H 96%", "motion": "stretches O–H symmetrically"}, {"frequency_cm-1": 3571, "symmetry": "Bg", "relative_intensity": null, "raman_active": true, "kinetic_energy": "H 92%", "motion": "stretches O–H antisymmetrically"}, {"frequency_cm-1": 3573, "symmetry": "Au (∥ b)", "relative_intensity": 78, "raman_active": false, "kinetic_energy": "H 92%", "motion": "stretches O–H antisymmetrically"}]}}, "ground_state": {"method": "r²SCAN+rVV10", "program": "dft", "energy_above_hull_meV_per_atom": 12, "magnetic_order": "antiferromagnetic"}, "notes_on_the_results": {"notes": ["No line or strength counts as a value, since the structure is unstable.", "The Born charges, as means over directions and each element's atoms, are −0.65 for N, 0.51 for H, 2.04 for Cu, 3.35 for P, −1.45 for O and −0.99 for F. A line's dipole needn't follow from the mean Born charges, since their principal values run from 0.21 to 1.30 for H, from 1.55 to 2.58 for Cu, from −2.53 to −0.65 for O and from −1.69 to −0.58 for F.", "An imaginary frequency means that in r²SCAN+rVV10 the crystal would distort along that vibration. Moving the atoms along the vibration at 127i cm⁻¹ would lower the space group to C2."]}, "run_times": {"this_property": ["r²SCAN+rVV10 finite-difference Γ-point phonons with their ground state (54 atoms, 60 k-points, spin-polarised): 38 min on 16 vCPUs (AMD EPYC).", "r²SCAN+rVV10 single point with Berry-phase polarisation, 82 runs (54 atoms, 120 k-points, spin-polarised): 18 s to 4.5 min each on 16 vCPUs, summing to 2.0 h.", "HSE06 single point (54 atoms, 3×3×3 k-mesh, spin-polarised): 65 s on 16 vCPUs (AMD EPYC).", "HSE06 DFPT permittivity and Born charges with their ground state (54 atoms, 3×3×3 k-mesh, further k-points of its own for the field's response, spin-polarised): 27 min on 32 vCPUs (Intel Xeon).", "Together these used 57 vCPU-hours."]}}